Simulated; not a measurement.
{"formula": "La2Cu2O2TeS", "space_group": "P4mm", "property": "point defect", "of": {"defect": "Zr on La's site", "site": ["La", "1b", 0.5, 0.5, 0.2725]}, "method": {"name": "DD-RSH-CAM supercell at one k-point, with the atoms held where r²SCAN left them after a search in PBEsol, and corrected for its size", "program": "VASP 6.6.1, with our DFT code for the band gap and the permittivities, and pydefect 0.10.1 for the correction", "known_error": "Seventeen donors' levels were 0.19 eV from measured ones on average, but the six deeper than 0.1 eV were 0.4 off and the worst 1.7."}, "notes": ["Charges from +1 to −1 were calculated, in a supercell of 64 atoms whose images lie 11.5 Å apart. There, at one mean-value k-point, away from Γ, VASP relaxed nine defect structures with PBEsol, and then, with r²SCAN, the best at each charge that the defect held. A relaxation stops, often at its first step in the second functional, once it is predicted to gain under 4 meV more in the first or 8 meV in the second, and that gain is counted. One that runs out of steps may have up to 50 meV left. The size correction (after Kumagai and Oba) uses a static permittivity of 17 to 23 by axis. Of two sites it is on the one that is lowest at a charge of +1, by 0.38 eV in PBEsol. Its other charges were started only there, and on another site its levels may differ.", "Only the nearest neighbours are listed, so longer bonds may be left out.", "The remaining notes are on the crystal's structure and ground state.", "r²SCAN puts Cu's and Ag's filled d levels too high, so such a compound's gap is typically 0.6 to 1.1 eV too narrow, and can close.", "With spin–orbit coupling a gap in r²SCAN is usually too narrow, so it needn't be nearer the real one than the gap without."], "values": {"host_band_gap_eV": 2.59, "stable_charges": [1, 0], "transition_levels": [{"charges": "+1/0", "above_valence_band_eV": 1.91, "below_conduction_band_eV": 0.68}]}, "structure": {"cell": {"a": 4.075, "c": 9.011}, "sites": [["La", "1a", 0, 0, 0], ["La", "1b", 0.5, 0.5, 0.2725], ["Cu", "2c", 0.5, 0, 0.6798], ["O", "2c", 0.5, 0, 0.1371], ["Te", "1a", 0, 0, 0.488], ["S", "1b", 0.5, 0.5, 0.8194]], "relaxed_in": "r²SCAN", "starting_structure": "a calculated one from the Open Quantum Materials Database"}, "ground_state": {"method": "r²SCAN", "program": "our DFT code", "energy_above_hull_meV_per_atom": 25, "magnetic_order": "none"}, "notes_on_the_results": {"notes": ["VASP then ran DD-RSH-CAM on three of the defect's structures and on the perfect cell, with the atoms held. Those are the states that were stable in r²SCAN or might become so, with any other spin that lay lowest in PBEsol but that neither of the two could hold, and the hybrid hasn't tested any other charge. The valence-band top is the perfect cell's highest level, moved by r²SCAN's step from its k-point to the true top, and the gap of 2.6 eV is DD-RSH-CAM's by our DFT code. These values leave out spin–orbit coupling, which narrows the ground state's gap by 0.13 eV. DD-RSH-CAM's share of exact exchange falls from 100% at short range to 14% at long range, which is the inverse of the crystal's electronic permittivity, and is half way between at 0.4 Å. In our tests DD-RSH-CAM gives Cu₂O its measured gap, but makes those of CuCl, CuBr and CuI 0.5 to 0.8 eV too wide.", "As the Fermi level rises through the gap, the defect's charge goes from +1 to 0. (+1/0) lies 1.91 eV above the valence-band top and 0.68 eV below the conduction-band bottom. No negative state was found to be stable in the gap.", "Counting from the valence-band top, the study from r²SCAN's energies, in HSE06's gap of 2.3 eV, has (+1/0) at 1.68 eV. That puts (+1/0) 0.62 eV below HSE06's conduction-band bottom.", "At a charge of +1, it has 4 O at 2.06 Å, where La had 4 O at 2.37 Å, and lies 0.4 Å off the site. At a charge of 0, with one unpaired electron and 80% of the atoms' spin on one Zr, it has 4 O at 2.09 Å, where La had 4 O at 2.37 Å, and lies 0.5 Å off the site.", "Where Zr has a partly filled d or f shell, its levels are less sure, since its structures and spins come from semilocal functionals, and a hybrid too can misplace such a shell. Much of the conduction-band bottom lies on La, whose 4f levels r²SCAN misplaces, so the defect's levels are less sure than usual. At a charge of −1 the extra electrons spread widely from each of the search's usual starting structures that settled in PBEsol, whose conduction band lies too low. So three distorted starting structures were relaxed again at a k-point where that band lies 0.35 eV higher. None gave a settled structure with those electrons localised in the gap. A DX centre isn't ruled out."]}, "run_times": {"this_property": ["Our DFT code, r²SCAN DFPT permittivity and Born charges with their ground state (8 atoms, 100 k-points, 324-point k-mesh for the density and further k-points of its own for the field's response): 74 s on 4 vCPUs (AMD EPYC).", "Our DFT code, RPA@r²SCAN dielectric matrix at one q-point with its ground state (8 atoms, 4 k-points, 1,343 empty bands, 150 eV screening cutoff): 19 s on 16 vCPUs (AMD EPYC).", "Our DFT code, DD-RSH-CAM single point (8 atoms, 64 k-points): 52 s on 16 vCPUs (Intel Xeon).", "Our DFT code, DD-RSH-CAM's screened stand-in single point with band energies (8 atoms, 64 k-points, bands at 1 k-point): 54 s on 16 vCPUs (AMD EPYC).", "Our DFT code, r²SCAN single point (8 atoms, 64 k-points): 10 s on 4 vCPUs (AMD EPYC).", "Our DFT code, HSE06 single point with band energies (8 atoms, 64 k-points, bands at 1 k-point): 45 s on 16 vCPUs (AMD EPYC).", "Our DFT code, r²SCAN single point with band energies (8 atoms, 128 k-points, bands at 4 k-points): 12 s on 4 vCPUs (AMD EPYC).", "Our DFT code, r²SCAN DFPT Γ-point phonons, permittivity and Born charges with their ground state (8 atoms, 100 k-points, 324-point k-mesh for the density and further k-points of its own for the field's response): 37 s on 16 vCPUs (AMD EPYC).", "pydefect, finite-size charge corrections, 12 runs: 2 to 4 s each on 4 vCPUs, summing to 31 s.", "Its runs, timed or not, include those on the perfect crystal, and the semilocal search for the defect's structures."]}}